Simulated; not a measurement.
{"formula": "Cs2PoBr4Cl2", "space_group": "I4/mmm", "property": "spin–orbit splittings at the band edges", "method": {"name": "r²SCAN with spin–orbit coupling", "program": "dft", "known_error": "In our tests on 11 semiconductors with no atom heavier than tellurium, r²SCAN's split-off energies were typically 5% under the measured ones (in Carrier and Wei, arXiv:cond-mat/0403409), while its gaps are usually too narrow, and its spin splittings have had only one test against measurement (Sakano et al., arXiv:1205.3005)."}, "notes": ["The bands, and so the gap, were made self-consistent with spin–orbit coupling, with no atom moved.", "The crystal has an inversion, which with time reversal keeps every level twofold, so no band's spins are split.", "Coordinates of k are in the reciprocal axes of the conventional cell.", "The remaining notes are on the crystal's structure and ground state.", "Nearly all the compounds of Po from which the hull is built are copies of like elements' compounds, so a missing competing phase is likelier than usual.", "Without spin–orbit coupling, the gap in r²SCAN+rVV10 of a compound of Pb, Bi or Po can be far wider than the real one, as it is in PbTe and Bi₂Te₃.", "With spin–orbit coupling a gap in r²SCAN+rVV10 is usually too narrow, so it needn't be nearer the real one than the gap without."], "values": {"r²SCAN_gap_without_the_coupling_eV": 2.88, "r²SCAN_gap_with_the_coupling_eV": 2.05, "valence_top_at": "zone-boundary point k = (0.5, 0.5, 0.5)", "conduction_bottom_at": "Γ", "valence_spin_splitting_meV": 0, "valence_spin_splitting_coefficient_α_eV_Å": 0, "conduction_spin_splitting_meV": 0, "conduction_spin_splitting_coefficient_α_eV_Å": 0}, "structure": {"cell": {"a": 7.653, "c": 10.761}, "sites": [["Cs", "4d", 0, 0.5, 0.25], ["Po", "2a", 0, 0, 0], ["Br", "8h", 0.2554, 0.2554, 0], ["Cl", "4e", 0, 0, 0.2429]], "relaxed_in": "r²SCAN+rVV10", "starting_structure": "a guess, made by putting other elements into another crystal's structure, with its cell estimated from like compounds, by learned potentials and a fit to DFT's volumes"}, "ground_state": {"method": "r²SCAN+rVV10", "program": "dft", "energy_above_hull_meV_per_atom": 4, "magnetic_order": "none"}, "notes_on_the_results": {"notes": ["Without the coupling, the conduction edge at the zone-boundary point k = (0.5, 0, 0.5) has three levels within 1.17 eV. With it, the second pair of levels there lies 1.84 eV higher than the first, and the third 2.47 eV higher. The closest fit to one threefold level has a split-off energy of 1.89 eV. That doesn't count as a value, since levels so far apart may be unrelated, and fit by chance.", "Without the coupling, the valence edge isn't a threefold level that lies clear of the other bands, so it gets no split-off energy."]}, "run_times": {"this_property": ["r²SCAN single point, 2 runs (9 atoms): 4 s (3×3×3 k-mesh) and 14 s (5×5×5 k-mesh) on 4 vCPUs (Intel Xeon).", "r²SCAN single point with band energies, 2 runs (9 atoms, 3×3×3 k-mesh): 9 s (bands at 28 k-points) and 11 s (bands at 39 k-points) on 4 vCPUs (AMD EPYC).", "r²SCAN+SOC single point with band energies (9 atoms, 3×3×3 k-mesh, with a search for the band edges over many further k-points): 67 s on 16 vCPUs (Intel Xeon).", "Together these used 20 vCPU-minutes."]}}